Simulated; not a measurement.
{"formula": "TlAg2RhF6", "space_group": "R-3", "property": "refractive index and optical absorption", "method": {"name": "r²SCAN by independent particles, moved to HSE06's gap, without excitons, local fields, phonons or spin–orbit coupling", "program": "dft", "known_error": "In our tests on 54 crystals with direct gaps over 1.2 eV, it missed the refractive index measured below the gap by 3% on average, while Abbe numbers were about a quarter too high, and absorption near the edge was often only half the measured."}, "notes": ["If p, d or f levels of Tl form a band edge, spin–orbit coupling mixes them, which can brighten a weak or forbidden transition, though not one that parity forbids.", "If this gap lies between the filled and the empty d levels of Rh, excitations within that shell can absorb light far below it.", "The onsets share the error of HSE06's gap. In our tests on 13 compounds of Ru, Rh or Os without moments, to which it gave under 2.3 eV, HSE06's gap was always wider than the measured one, by 0.35 eV on average.", "In our tests on five halides of Tl or Pb, HSE06's gap with the coupling was 0.4 to 1.0 eV narrower than the measured one.", "Coordinates of k are in the reciprocal axes of the conventional cell.", "The remaining notes are on the crystal's structure and ground state.", "r²SCAN puts Cu's and Ag's filled d levels too high, so such a compound's gap is typically 1 to 2 eV too narrow, and can close."], "caution": "Some of these results are doubtful; see the notes after them.", "structure": {"cell": {"a": 6.314, "c": 13.582}, "sites": [["Tl", "3a", 0, 0, 0], ["Ag", "6c", 0, 0, 0.255], ["Rh", "3b", 0, 0, 0.5], ["F", "18f", 0.0089, 0.2648, 0.4185]], "relaxed_in": "r²SCAN", "starting_structure": "a calculated one from the Alexandria database"}, "values": {"refractive_index_at_long_wavelengths": 1.84, "electronic_permittivity": 3.38, "refractive_index_at_589_nm": 1.88, "refractive_index_at_589_nm_by_polarisation": {"across c": 1.88, "along c": 1.9}, "birefringence_at_long_wavelengths": 0.022, "birefringence_at_589_nm": 0.026, "abbe_number": 25, "onset_of_direct_absorption_at_1_per_μm_eV": 3.99, "onset_above_band_gap_eV": 0.52, "onset_of_direct_absorption_at_10_per_μm_eV": 4.41, "direct_absorption_at_589_nm_per_μm": 0, "efficiency_of_an_ideal_solar_cell_0.5_μm_thick_by_direct_absorption_percent": 0.0}, "ground_state": {"method": "r²SCAN", "program": "dft", "energy_above_hull_meV_per_atom": 30, "magnetic_order": "none"}, "notes_on_the_results": {"notes": ["Every transition is moved up by 1.71 eV, which makes the least direct gap 3.87 eV, as in HSE06. The band gap in HSE06 is 3.47 eV, and without phonons nothing is absorbed between the two.", "The transition across r²SCAN's least direct gap, at the zone-boundary point k = (0.5, 0, 0.5), is forbidden or nearly so: its Kane energy 2|p|²/m is under 0.01 eV. The first transition at that point whose mean Kane energy is 1 eV or more lies 2.50 eV higher.", "The polarisations' onsets lie close together: their spread, from where one reaches 1 per μm to where all do, is 0.06 eV.", "Up to 11 eV, the mean ε₂, smoothed by 0.1 eV, has peaks of 3.6 at 5.7 eV, 3.6 at 6.3 eV, 1.4 at 7.1 eV and 5.0 at 9.4 eV.", "Spin–orbit coupling, which is left out, narrows the least direct gap by 0.09 eV, and may move the onsets by as much."]}, "run_times": {"this_property": ["HSE06 single point (10 atoms, 4×4×4 k-mesh): 18 s on 16 vCPUs (Intel Xeon).", "r²SCAN single point with independent-particle optics (10 atoms, 98 k-points, 93 bands, k·p interpolation between the k-points): 38 s on 4 vCPUs (Intel Xeon).", "r²SCAN single point with independent-particle optics (10 atoms, 98 k-points, 1 k-point for the optics, 21 empty bands): 12 s on 4 vCPUs (Intel Xeon).", "Together these used 8.1 vCPU-minutes."]}}